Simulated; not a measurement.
{"title": "Diffusion of Sn through orthorhombic MoN, by Mo vacancies", "series": ["Guests in orthorhombic MoN, on the Mo site", "Sn in conducting nitrides, on a metal's site"], "method": "Plane-wave PAW DFT in our DFT code, in a neutral periodic cell of the ideal crystal, of fixed size, at 0 K, with no zero-point energy or spin–orbit coupling. The learned potential PET-OMat-S 1.0 proposed starting structures, and gives none of the values. r²SCAN relaxed them with quicker settings: a 2×2×2 k-mesh, a smearing of 0.2 eV, coarser grids, larger cores for a host's late metals, and plane waves that fade out around 390 eV. r²SCAN's energies are single points at those structures, on a 7×7×6 mesh (interpolated from a coarser one) with that cutoff at 510 eV and a search for lower electronic and magnetic states, and are extrapolated from a smearing of 0.1 eV to none. PBEsol, RPBE and optB86b-vdW gave single points on the coarse mesh, with spin only where r²SCAN has moments and with those structures stretched to each one's own lattice, and take r²SCAN's correction for the mesh.", "search": "The potential found 19 forms and tried 105 paths between them. r²SCAN then made 22 relaxations, screened the saddles that could matter by single points, and made 17 climbing-image elastic bands, from bent starts. No saddle's vibrations were calculated. The search allows one vacancy, within 4.8 Å of the guest, and at most one host atom on a wrong site, so it leaves out clusters of vacancies. This is diffusion through the perfect lattice, while in a real film grain boundaries are often much faster.", "definitions": "The migration barrier is the highest saddle of the lowest path found on which the guest can travel without end, over the defect's lowest form. The pair has to travel as a whole, so the vacancy must also get round the guest, or leave it and come back. A binding energy is positive where the two attract. The activation energies are the highest saddle over the lone guest on its site, with and without the cost of making the vacancy, and hold at low temperature while few guests are paired. But where a vacancy costs less than the binding energy, most guests on these sites are paired in equilibrium, so the one with equilibrium vacancies counts from the pair, and equals the migration barrier. Clusters aren't allowed for. A guest that prefers another sort of site has to pay that difference too. A removed host atom goes to a reservoir at either of two limits. Each is where the host meets that pure element (body-centred cubic Mo; N₂ gas) or, if that comes first, where the other element's vacancies cost nothing. Each method has its own limits, which are named as in r²SCAN. These are outer bounds, which ignore antisites, the host's other compounds and any that the guest would form. A relaxation volume is by how much the defect would swell the crystal at a fixed shape (which the bulk modulus also assumes), and directions are on the conventional cell's three axes.", "known_errors": "Against measurements, the main method's activation energies with equilibrium vacancies, taken at a pure element's chemical potential or midway between the two and not at these records' narrower limits, were 51% off on average (2.25 eV, and at worst 101% too high, for Mo in MoSi₂) for 10 cases in TiC, ZrC, NbC, NiAl, MoSi₂, TiSi₂, CoSi₂ and TiN, and 9 were too high. That misses our mark for the values. The other functionals erred alike. The cell's size and the search's limits explain a part. The rest, which wasn't tested, is probably that real samples are off stoichiometry, and diffuse by clusters of defects or along boundaries. So diffusion in a real film may be many decades faster. The barrier wasn't checked apart from the other terms. In tests, a final mesh 1.6 times as dense moved 9 barriers by 0.01 eV on average (0.4% of their size, and 0.03 eV at most), and 21 vacancies' formation energies by 0.03 eV on average (1.4% of their size, and 0.13 eV at most). Cells of twice the size moved 14 barriers by 0.09 eV on average (3.0% of their size, and 0.39 eV at most), and 12 vacancies' formation energies by 0.07 eV on average (2.3% of their size, and 0.29 eV at most). VASP in our DFT code's place moved 7 barriers by 0.01 eV on average (0.3% of their size, and 0.02 eV at most), and 4 vacancies' formation energies by 0.01 eV on average (0.3% of their size, and 0.02 eV at most). The search can miss a lower path or form. Of 53 routes that a test searched again, twice as hard and with other potentials, 4 ended with a saddle or a resting form over 0.1 eV lower, and 2 with one that much higher, by up to 23% of the barrier. Binding energies are less sure in proportion. The denser mesh moved 7 of them by 0.03 eV on average (9% of their size, and 0.06 eV at most), and the larger cells moved 10 by 0.04 eV (10%, and 0.14 eV at most).", "doubts": ["Some of these results are doubtful; see the notes after them."], "host": {"name": "orthorhombic MoN", "structure": "MnP type, a distortion of the NiAs stacking, as a model of the hexagonal δ phase, which is unstable at 0 K in r²SCAN", "space_group": "Pnma (62)", "r²SCAN lattice constants, Å": [5.619, 2.854, 5.016], "r²SCAN bulk modulus, GPa": 355, "supercell": "96 sites, at least 10.24 Å from their images", "formation energy, eV per atom": {"r²SCAN": -0.51, "PBEsol": -0.61, "RPBE": -0.22, "optB86b-vdW": -0.59}, "r²SCAN mean Bader charges, e": {"Mo": 1.48, "N": -1.48}, "r²SCAN chemical potentials, in eV from the pure elements'": {"Mo-rich": {"Mo": 0.0, "N": -1.03}, "N-rich": {"Mo": -1.03, "N": 0.0}}}, "values": {"migration barrier, eV": {"r²SCAN": 2.99, "PBEsol": 3.25, "RPBE": 2.82, "optB86b-vdW": 3.05}, "vacancy's formation energy, eV": {"against pure Mo": {"r²SCAN": 1.04, "PBEsol": 1.07, "RPBE": 0.53, "optB86b-vdW": 1.07}, "Mo-rich": {"r²SCAN": 1.04, "PBEsol": 1.07, "RPBE": 0.53, "optB86b-vdW": 1.07}, "N-rich": {"r²SCAN": 0.01, "PBEsol": 0.0, "RPBE": 0.09, "optB86b-vdW": 0.0}}, "activation energy with equilibrium vacancies, eV": {"Mo-rich": {"r²SCAN": 2.99, "PBEsol": 3.28, "RPBE": 2.82, "optB86b-vdW": 3.09}, "N-rich": {"r²SCAN": 2.99, "PBEsol": 3.25, "RPBE": 2.82, "optB86b-vdW": 3.05}}, "binding energy of the lowest pair, eV": {"r²SCAN": 1.14, "PBEsol": 1.05, "RPBE": 1.05, "optB86b-vdW": 1.03}, "activation energy at a fixed concentration of vacancies, eV": {"r²SCAN": 1.85, "PBEsol": 2.21, "RPBE": 1.77, "optB86b-vdW": 2.01}, "r²SCAN binding energy of a pair 4.04 Å apart, partly with the quicker settings, eV": 0.06, "the path's highest hop that moves the guest": {"in which": "the guest moves 2.2 Å", "its top over the lowest pair, eV": {"r²SCAN": 0.66, "PBEsol": 0.61, "RPBE": 0.46, "optB86b-vdW": 0.54}}, "directions": "That barrier is for travel along [0 1 0] or any equivalent. A vacancy that goes further than 4.8 Å from the guest wasn't tried, and might open more directions at that barrier.", "migration barrier within the (1 0 0) plane or any equivalent (an upper bound), eV": {"r²SCAN": 3.62, "PBEsol": 3.64, "RPBE": 3.34, "optB86b-vdW": 3.54}, "migration barrier in all three dimensions (an upper bound), eV": {"r²SCAN": 3.65, "PBEsol": 3.97, "RPBE": 3.56, "optB86b-vdW": 3.84}, "agreement": "r²SCAN, PBEsol, RPBE and optB86b-vdW put the migration barrier from 2.82 to 3.25 eV, a spread of 14% of r²SCAN's value."}, "rates": {"about": "Each is log₁₀ of a rate in s⁻¹, as ν exp(−E/kT) with that functional's energy. ν is 7 THz, the frequency in a sine-shaped well of the limiting hop's r²SCAN height, length and mass. That leaves out the entropy and the number of equivalent hops, which can add two or more decades, and an error of 0.1 eV is 0.75 decades at 400 °C.", "one pair's passages over the highest saddle": {"100 °C": {"r²SCAN": -27.5, "PBEsol": -31.1, "RPBE": -25.2, "optB86b-vdW": -28.3}, "400 °C": {"r²SCAN": -9.5, "PBEsol": -11.5, "RPBE": -8.3, "optB86b-vdW": -10.0}, "800 °C": {"r²SCAN": -1.2, "PBEsol": -2.4, "RPBE": -0.4, "optB86b-vdW": -1.5}}}, "the lowest form, in r²SCAN": {"form": "The guest is on a site of Mo, 0.23 Å from its centre. Empty site: Mo (2.4 Å from the guest).", "guest's nearest atoms' distances, Å": {"N": [2.13, 2.16, 2.2, 2.25, 2.33, 2.41]}, "guest's Bader charge, e": 1.97, "guest's Bader volume, Å³": 11.4, "guest's moment, μB": 0.0, "relaxation volume, Å³": 0.1, "atoms around the guest (x y z from it, Å)": "N -1.57 -1.35 0.51; N 1.64 0.18 1.39; N 1.31 -1.32 -1.17; N -1.49 1.58 0.58; N 1.32 1.56 -1.13; N -1.32 0.15 -2.01; Mo 0.02 1.70 2.22; Mo 2.82 0.10 -0.45; Mo -2.83 0.19 -0.47; Mo 0.01 -2.91 -0.23; Mo 0.00 3.08 -0.17; Mo 0.02 -1.34 -2.97; N -1.30 0.18 3.05; N 1.46 -2.70 1.32; Mo 0.03 1.62 -2.98"}, "the highest saddle, in r²SCAN": {"on a hop in which": "an atom of Mo moves 1.73 Å", "that atom's nearest atoms' distances, Å": {"N": [1.93, 2.0, 2.04, 2.49]}, "guest's nearest atoms' distances, Å": {"N": [2.19, 2.27, 2.27, 2.3, 2.31, 2.44], "Mo": [2.66, 2.81]}, "guest's Bader charge, e": 1.63, "guest's Bader volume, Å³": 12.5, "guest's moment, μB": 0.0, "relaxation volume, Å³": 5.2, "atoms around the guest (x y z from it, Å)": "N -1.48 -1.50 0.59; N 1.42 -1.40 -1.08; N -1.60 1.52 0.52; N 1.41 1.42 -1.12; N -1.26 0.00 -1.93; N 2.02 0.01 1.37; Mo 0.59 0.59 2.53; Mo -2.78 -0.04 -0.42; Mo 0.08 -2.98 -0.11; Mo 2.95 0.06 -0.44; Mo 0.08 3.00 -0.14; Mo 0.11 1.38 -2.91; Mo 0.12 -1.37 -2.94; N -1.24 -0.03 3.05; N 1.45 2.73 1.44"}, "path": {"about": "Energies here are r²SCAN's with the quicker settings, over form A, which is the lowest with the final ones. These hops can be repeated without end, and each round advances the guest by 1.43 Å along [0 1 0] on average.", "forms": {"A": {"energy, eV": 0.0, "form": "The guest is on a site of Mo, 0.23 Å from its centre. Empty site: Mo (2.4 Å from the guest)."}, "B": {"energy, eV": 2.24, "form": "The guest is on a site of Mo, 0.23 Å from its centre. Empty or shared sites: Mo (2.5 Å from the guest), Mo (2.5 Å from the guest). An atom of Mo (2.7 Å from the guest) lies off the sites, 1.97 Å from an atom of N."}}, "hops": [{"from": "A", "to": "B", "in which": "an atom of Mo moves 1.73 Å", "top, eV": 2.93}, {"from": "B", "to": "A", "in which": "an atom of Mo moves 1.73 Å", "top, eV": 2.93}, {"from": "A", "to": "A", "in which": "the guest moves 2.2 Å", "top, eV": 0.66}]}, "notes_on_the_results": {"doubts": ["With the quicker settings the perfect supercell distorts by itself, and gains 0.07 eV. Its defects may distort it differently, so their energies are uncertain by about that much.", "The final run for another saddle fell 0.07 eV into another electronic or magnetic state, and the atoms weren't relaxed again."]}, "run_times": ["r²SCAN relaxation of the perfect supercell, in our DFT code (96 atoms): 48 s on 16 vCPUs (AMD EPYC).", "r²SCAN single points at the full cutoff, on the fine mesh with a search for lower electronic states, and on the coarse mesh, in our DFT code, 2 runs (95 to 96 atoms): 509 to 607 s each on 16 vCPUs (AMD EPYC).", "single points in PBEsol, RPBE, optB86b-vdW, in our DFT code, 2 runs (95 to 96 atoms): 63 to 98 s each on 8 vCPUs (AMD EPYC).", "relaxations of a reference crystal or molecule in each functional, in our DFT code, 8 runs (1 to 8 atoms): 6 to 66 s each on 8 vCPUs (AMD EPYC).", "a search for forms and paths with the learned potential PET-OMat-S 1.0, which only proposes structures (95 atoms): 1,206 s on 8 vCPUs (AMD EPYC).", "a stretch of the search for the lowest path, which is many r²SCAN relaxations and elastic bands, in our DFT code (95 atoms): 442 s on one H100.", "r²SCAN single points at the full cutoff, on the fine mesh with a search for lower electronic states, and on the coarse mesh, in our DFT code, 9 runs (95 to 96 atoms): 34 to 47 s each on one H100.", "single points in PBEsol, RPBE, optB86b-vdW, in our DFT code, 2 runs (95 to 96 atoms): 13 to 150 s each on one H100.", "a search for single sites' forms with the learned potential PET-OMat-S 1.0, which only proposes structures, 2 runs (95 to 96 atoms): 60 to 493 s each on 4 vCPUs (AMD EPYC, Intel Xeon).", "r²SCAN relaxations of one site, in our DFT code, 2 runs (95 to 96 atoms): 68 to 90 s each on 8 vCPUs (AMD EPYC)."]}